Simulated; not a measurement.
{"formula": "V4Pd5Pt4", "space_group": "I4/m", "property": "altermagnetism and spin splitting", "method": {"name": "r²SCAN", "program": "The DFT code and BoltzTraP2 26.3.1", "known_error": "Its classing of a given order agreed with a second analysis for all 137 antiferromagnets in our tests, and r²SCAN overstated the largest splitting by 40% in the one metal that we set against photoemission (Yang et al., arXiv:2405.12575)."}, "notes": ["The remaining notes are on the crystal's structure and ground state.", "r²SCAN can give a metal moments that are too large, or that the real one lacks, and can choose the wrong order."], "structure": {"cell": {"a": 9.839, "c": 3.921}, "sites": [["V", "8h", 0.1503, 0.2363, 0], ["Pd", "2a", 0, 0, 0], ["Pd", "8h", 0.3103, 0.4547, 0], ["Pt", "8h", 0.0844, 0.6239, 0]], "relaxed_in": "r²SCAN", "starting_structure": "a calculated one from the Alexandria database"}, "values": {"is_altermagnet": true, "largest_spin_moment_within_a_sphere_μB": 1.5, "wave_type": "d", "mean_splitting_in_the_top_1_eV_of_filled_states_eV": 0.067, "mean_splitting_in_the_bottom_1_eV_of_empty_states_eV": 0.07, "largest_splitting_in_those_filled_states_eV": 0.287, "largest_spin_polarisation_of_a_current_percent": 31, "is_clearly_below_other_sorts_of_order": null, "best_other_order_less_best_altermagnet_meV_per_magnetic_atom": 4.4}, "ground_state": {"method": "r²SCAN", "program": "dft", "energy_above_hull_meV_per_atom": 64, "magnetic_order": "antiferromagnetic"}, "notes_on_the_results": {"notes": ["In the calculated order, spins are parallel out to 2.79 Å, and opposed in all of the V–V pairs at 3.90 Å and in none at 3.92 Å. The real crystal's pattern can be another.", "It is an altermagnet, of d-wave type. No translation or inversion takes one spin's atoms to the other's, but a fourfold rotation does. So the two spins' bands are split, with a sign that changes across two surfaces through Γ. Of the orders that were searched, the best that isn't an altermagnet lies 4.4 meV per V higher. That compares the best order of each sort on the structure and k-points of the search's rougher runs, and so leaves out what each gains by relaxing. An order that alternates from cell to cell is no altermagnet. For each of the 3 distinct ways to double the cell, the one that is most like this order was also run, with no atom moved from this order's own relaxed structure. The lowest of those, which alternates across the (110) planes, lies 6.6 meV per V higher. The energy that is given for the best other order counts the lowest of the doubled cells too.", "The splittings leave out spin–orbit coupling, and are between each band and the same band of the other spin at its k-point. A mean splitting is over a mesh of 1,009 k-points that is skewed to keep off the planes where symmetry allows no splitting. The largest splitting found in the top 1 eV of the filled states is 0.29 eV, between −0.76 and −0.48 eV from the Fermi level, at a point near k = (0.5, 0.5, 0.22). Bands are paired in order of energy, which understates a splitting where they cross. By BoltzTraP2, at 300 K and with one relaxation time for both spins, a current is polarised by up to 31%, one way roughly along [1 3 0] and the other way roughly along [3 −1 0]. Here k is in the reciprocal axes of the conventional cell."]}, "run_times": {"this_property": ["r²SCAN single point with band energies (13 atoms, 648 k-points, bands at 504 k-points, spin-polarised): 46 s on 16 vCPUs (AMD EPYC).", "BoltzTraP2, band interpolation and Boltzmann transport for one spin (13 atoms, 11 bands, 352 irreducible k-points): 4 s on 16 vCPUs (AMD EPYC).", "r²SCAN single point, 4 runs (spin-polarised): from 9 s (13 atoms, 192 k-points) to 1.7 min (26 atoms, 96 k-points) on 16 vCPUs, summing to 4.0 min.", "Together these used 77 vCPU-minutes."]}}